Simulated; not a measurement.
{"formula": "Li2NpMo2O10", "space_group": "P-1", "property": "Bader charges", "method": {"name": "r²SCAN+U (U = 1 eV on Np and 2.7 eV on Mo), with Bader's analysis of the density", "program": "our DFT code", "known_error": "In our tests on over 100 crystals, our DFT code's and VASP's mean charges of an element differed by 0.01 e in the median, and by about 0.3 e at most, in perchlorates, where our DFT code's match a calculation with all the electrons."}, "notes": ["Sites are numbered by element in the order of the structure's list, and are given only where an element's atoms differ by 0.05 e or more.", "A Bader charge is not an oxidation state: in a salt it's usually smaller, and in an alloy it also counts how the atoms share the space.", "Our own script averages the atoms' charges, and gives any maximum of the density on a bond between two like atoms of a non-metal or metalloid to those atoms.", "The values leave out spin–orbit coupling.", "The remaining notes are on the crystal's structure and ground state.", "The ground state's moments on neptunium are the spins alone, without the orbital moments that spin–orbit coupling brings. The real moments on neptunium, and their order, may be quite different, or they may vanish.", "With spin–orbit coupling a gap in r²SCAN+U is usually too narrow, so it needn't be nearer the real one than the gap without.", "r²SCAN+U can choose the wrong magnetic order, or give one to a crystal that really has none."], "caution": "The crystal's structure or ground state is in some doubt; see the notes after the results.", "structure": {"cell": {"a": 5.374, "b": 5.769, "c": 8.237, "alpha": 107.82, "beta": 100.82, "gamma": 104.45}, "sites": [["Li", "2i", 0.4748, 0.2148, 0.4281], ["Np", "1a", 0, 0, 0], ["Mo", "2i", 0.0819, 0.3459, 0.696], ["O", "2i", 0.0193, 0.6245, 0.8237], ["O", "2i", 0.2116, 0.207, 0.8462], ["O", "2i", 0.2209, 0.8754, 0.4558], ["O", "2i", 0.3066, 0.4359, 0.5807], ["O", "2i", 0.3067, 0.0555, 0.1561]], "relaxed_in": "r²SCAN+U (U = 1 eV on Np and 2.7 eV on Mo)", "starting_structure": "a guess, made by putting other elements into another crystal's structure, and relaxing or resizing it with learned potentials"}, "values": {"mean_charges_e": {"Li": 0.92, "Np": 2.95, "Mo": 2.79, "O": -1.04}, "charges_of_unlike_sites_e": {"O1": -1.07, "O2": -1.05, "O3": -1.08, "O4": -1.07, "O5": -0.91}, "mean_basin_volumes_Å3": {"Li": 3.2, "Np": 14.9, "Mo": 10.9, "O": 17.9}}, "ground_state": {"method": "r²SCAN+U", "program": "our DFT code", "energy_above_hull_meV_per_atom": 0, "magnetic_order": "ferromagnetic", "kind_of_order_is_decided_in_this_method": false}, "notes_on_the_results": {"notes": ["The remaining notes are on the crystal's structure and ground state.", "The magnetic order is undecided, since the lowest states are too close to rank with confidence.", "The gap depends on the order: in r²SCAN+U and on the same k-points, another state, with opposed spins and no net moment, has a gap that is 0.09 eV wider."]}, "run_times": {"this_property": ["Our DFT code, r²SCAN+U single point with Bader charges (15 atoms, 192 k-points, spin-polarised): 79 s on 16 vCPUs (Intel Xeon)."]}}